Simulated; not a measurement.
{"formula": "BaScNpO6", "space_group": "P-31c", "property": "band gap", "method": {"name": "HSE06, without phonons or spin–orbit coupling, but for the values that name the coupling", "program": "dft", "known_error": "In our three tests on gaps that end in an empty f level, HSE06 without spin–orbit coupling lay 0 to 1.1 eV above the measured optical gap."}, "notes": ["The change that spin–orbit coupling makes to the gap is from HSE06 made self-consistent with it."], "values": {"band_gap_eV": 3.12, "gap_type": "direct", "valence_top_at": "Γ", "conduction_bottom_at": "Γ", "least_direct_gap_eV": 3.12, "band_gap_with_spin_orbit_eV": 2.81, "least_direct_gap_with_spin_orbit_eV": 2.81}, "structure": {"cell": {"a": 5.575, "c": 11.174}, "sites": [["Ba", "2b", 0, 0, 0], ["Sc", "2c", "1/3", "2/3", 0.25], ["Np", "2d", "2/3", "1/3", 0.25], ["O", "12i", 0.0126, 0.3872, 0.6516]], "relaxed_in": "r²SCAN", "starting_structure": "a calculated one from the Alexandria database"}, "ground_state": {"method": "r²SCAN", "program": "dft", "energy_above_hull_meV_per_atom": 76, "band_gap_eV": 1.48, "band_gap_with_spin_orbit_eV": 1.2, "magnetic_order": "none"}, "run_times": {"this_property": ["HSE06 single point with band energies, 2 runs (18 atoms): 20 s (18 k-points, bands at 1 k-point) and 81 s (75 k-points, bands at 4 k-points) on 16 vCPUs (AMD EPYC).", "HSE06+SOC single point with band energies (18 atoms, 18 k-points, bands at 1 k-point): 3.5 min on 32 vCPUs (Intel Xeon).", "Together these used 2.3 vCPU-hours."]}}